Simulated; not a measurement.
{"formula": "MgHfCuAu", "space_group": "F-43m", "property": "Mössbauer parameters", "of": {"nucleus": "197Au"}, "method": {"name": "r²SCAN", "program": "dft", "known_error": "In our tests on ten salts, and no alloy, its splittings missed the measured ones by 0.4 mm/s on average, and by as much where they were small."}, "notes": ["The parameters are for atoms at rest. They are calculated with harder PAW data than usual. Velocities are for the γ ray of 77.3 keV.", "The line was fitted to shifts from −1.47 to +2.45 mm/s, so one outside that range may be further off.", "The values leave out spin–orbit coupling."], "values": {"sites": {"Au": {"isomer_shift_mm_per_s": null, "quadrupole_splitting_mm_per_s": 0}}}, "structure": {"cell": {"a": 6.49}, "sites": [["Mg", "4a", 0, 0, 0], ["Hf", "4b", 0.5, 0.5, 0.5], ["Cu", "4c", 0.25, 0.25, 0.25], ["Au", "4d", 0.75, 0.75, 0.75]], "relaxed_in": "r²SCAN", "starting_structure": "a calculated one from the Alexandria database"}, "ground_state": {"method": "r²SCAN", "program": "dft", "energy_above_hull_meV_per_atom": 33, "magnetic_order": "none"}, "notes_on_the_results": {"notes": ["At Au the isomer shift comes out as +5.84 mm/s.", "By Löwdin's projections, Au's d orbitals hold 9.57 electrons. These counts move charge from anions to cations, so they compare only between sites with like neighbours, and to about 0.03 electron.", "The isomer shift is against a source in Pt, from the density at the nucleus by a straight line that is fitted to the measured shifts of 12 sites. It misses those by nearly a fifth of their range, so the shift isn't given as a value."]}, "run_times": {"this_property": ["r²SCAN single point with electric field gradients, 2 runs (4 atoms, 800 eV cutoff): 44 s (18×18×18 k-mesh) and 86 s (24×24×24 k-mesh) on 4 vCPUs (AMD EPYC).", "r²SCAN single point (4 atoms, 15×15×15 k-mesh): 19 s on 4 vCPUs (AMD EPYC).", "Together these used 9.9 vCPU-minutes."]}}